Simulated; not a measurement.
{"formula": "Zr5Al4", "space_group": "P6_3/mcm", "property": "optical response and colour of a metal", "method": {"name": "r²SCAN", "program": "dft", "known_error": "In our tests on 21 metals, its reflectance near 633 nm missed the measured one by 4 percentage points in the median, but by 19 to 28 in copper, TiN and AuAl₂, and in an earlier test by 38 in VN."}, "notes": ["The spectrum is that of independent particles, without local fields or spin–orbit coupling. The free electrons' damping isn't calculated, but taken as 0.1 eV. The transitions between bands are smeared by 0.1 eV, and their lifetimes, which would smooth peaks and dips, are left out.", "A reflectance is a flat surface's at normal incidence, and the colour is that of its mirror reflection in daylight. They and ε are means over polarisations. The film is free-standing and has that mean ε, and the sunlight is AM1.5G. The sphere is far smaller than the wavelength, and a value for a range is a mean over photon energy.", "The lowest plasmon is taken as the first energy at which ε₁ rises through zero with an ε₂ under 2, or under 5 if that zero is sharp. The strongest peak of energy loss can lie far higher. Over 8 eV ε₁ often grazes zero, so the plasmon can be many eV wide, and another zero could have counted. Its energy hasn't been tested against measurement."], "structure": {"cell": {"a": 8.441, "c": 5.794}, "sites": [["Zr", "4d", "1/3", "2/3", 0], ["Zr", "6g", 0.2902, 0, 0.25], ["Al", "2b", 0, 0, 0], ["Al", "6g", 0.63, 0, 0.25]], "relaxed_in": "r²SCAN", "starting_structure": "a calculated one from the Materials Project"}, "values": {"unscreened_plasma_energy_of_free_electrons_eV": 2.8, "least_unscreened_plasma_energy_over_polarisations_eV": 2.18, "polarisation_of_plasmon_and_onset": "along c", "lowest_plasmon_eV": 16.15, "interband_onset_eV": null, "reflectance_percent": {"450 nm": 46, "550 nm": 51, "633 nm": 54, "650 nm": 55}, "permittivity_at_633_nm": {"ε1": -0.84, "ε2": 20}, "interband_ε2": {"0.5 eV": 73, "0.75 eV": 41, "1 eV": 29, "1.25 eV": 28, "1.5 eV": 24, "2 eV": 19, "3 eV": 14, "5 eV": 8.7}, "plasmonic_quality_−ε1/ε2_at_633_nm": 0.04, "colour_CIELAB": {"L*": 77, "a*": 1, "b*": 5, "C*": 5}, "sunlight_absorbed_by_an_opaque_piece_percent": 44, "daylight_through_a_10_nm_film_percent": 26, "width_of_hyperbolic_range_eV": 0.0, "absorption_of_a_small_sphere_in_water_um2_per_um3": {"400 to 700 nm": 15, "700 to 1350 nm": 5.3}, "mean_interband_ε2_from_800_to_2500_nm": 35}, "ground_state": {"method": "r²SCAN", "program": "dft", "energy_above_hull_meV_per_atom": 64, "magnetic_order": "none"}, "notes_on_the_results": {"notes": ["The free electrons' plasma energy is 2.80 eV (2.2 across c and 3.7 along c). The plasmon is given for light polarised along c, where the crystal conducts best. That polarisation's ε₁ first rises through zero at 1.29 eV, but with an ε₂ of 17 that is too damped to count as a plasmon. The lowest zero that is sharp, or has little loss, is the plasmon at 16.15 eV.", "Up to 8 eV, the mean ε₂ of the transitions between bands has a local peak of 11 at 5.8 eV. For light polarised along c, the ε₂ of the transitions between bands is already over 1 at 0.3 eV, the lowest energy that is looked at, so no onset is given. A clear window, in which it stays under 1 just above the plasmon, is looked for only where the plasmon lies under 5 eV.", "At 633 nm, by axis, ε is −1.3 + 20i across c and 0.14 + 20i along c.", "The absorption of a small sphere of it in water has no strong, clear peak between 0.5 and 5 eV, but rises to 53 μm² per μm³ by 5 eV. The sphere's plasmon needs ε₁ near −3.5 and a small ε₂.", "From 2.17 eV to 2.71 eV, ε₁ is negative for one polarisation and positive for another, and that is the widest of several such stretches. But to count as hyperbolic it has to be larger in size than ε₂ in both, and no such range is 0.05 eV wide. Within that stretch it comes nearest at 2.56 eV, where ε is −1.5 + 15i across c and 2.1 + 14i along c."]}, "run_times": {"this_property": ["r²SCAN single point with independent-particle optics (18 atoms, 200 k-points, 153 empty bands): 42 min on 4 vCPUs (AMD EPYC)."]}}